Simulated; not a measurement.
{"formula": "Fe3Al", "space_group": "Fm-3m", "property": "the elastic constants, and the bulk, shear and Young's moduli", "method": {"name": "small strains, starting from the crystal as relaxed in PBEsol", "program": "our DFT code", "run_in": "PBEsol", "as_run": ["Our DFT code strained the relaxed crystal, in PBEsol."], "in_general": "The cell is strained slightly along each independent direction, its atoms are relaxed, and the elastic constants are read from the stresses, in the ground state's own method and magnetic order. The moduli are Hill's means for a dense polycrystal at 0 K. They say how a perfect crystal gives at first, and nothing of when it yields or breaks. Our DFT code, VASP or ABINIT gives the forces and stresses, and our own scripts fit the constants to them. Outside our DFT code they also relax the atoms, and they correct VASP's stress for its cutoff."}, "notes": ["Our DFT code strained the relaxed crystal, in PBEsol."], "caution": "Some of these results are doubtful; see the notes after them.", "structure": {"cell": {"a": 5.661}, "sites": [["Fe", "4a", 0, 0, 0], ["Fe", "8c", 0.25, 0.25, 0.25], ["Al", "4b", 0.5, 0.5, 0.5]], "relaxed_in": "PBEsol", "starting_structure": "a calculated one from the Materials Project"}, "values": {"bulk_modulus_in_GPa": 193, "shear_modulus_in_GPa": 89, "Young's_modulus_in_GPa": 231}, "notes_on_the_results": {"notes": ["Elastic constants in GPa (atoms relaxed under strains of about 2%): C₁₁ = 242, C₁₂ = 169, C₄₄ = 158.", "A polycrystal, by Hill's mean: bulk modulus 193 GPa, shear modulus 88.7 GPa, Young's modulus 231 GPa, Poisson's ratio 0.30. The crystal is so anisotropic that the mean is only a rough guide, since Reuss's and Voigt's bounds put the shear modulus between 67.8 and 110 GPa."]}, "run_times": {"this_calculation": ["Our DFT code, PBEsol relaxation in a fixed cell for the elastic constants, 3 runs (4 atoms, 18×18×18 k-mesh, spin-polarised): from 5 s (1 step) to 64 s (3 steps) on 16 vCPUs, summing to 1.7 min."]}}